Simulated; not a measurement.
{"formula": "CaYPtSi3", "space_group": "Imm2", "property": "electric field gradients and quadrupole couplings", "method": {"name": "r²SCAN", "program": "dft", "known_error": "These runs use's own PAW data, which differ from the ground state's."}, "notes": ["The gradients are for atoms at rest. Vzz is the tensor's principal value of largest size. A coupling is the size of eQVzz/h, for the isotope's tabulated quadrupole moment Q (Stone, IAEA, INDC(NDS)-0833, 2021). A site's number counts its element's sites in the structure's order.", "Spin–orbit coupling is left out, which can move the gradients at and beside Pt. In our tests it moved some heavy elements' by next to nothing, and Bi's in Bi₂Se₃ by over half.", "We haven't compared a gradient at Pt with measurement, so the known error doesn't cover it."], "caution": "Some of these results are doubtful; see the notes after them.", "values": {"sites": {"Ca": {"Vzz_1e21_V_per_m2": 1.43, "asymmetry": 0.5, "isotope": "43Ca", "quadrupole_coupling_size_MHz": 1.42, "highest_NQR_line_MHz": 0.295}, "Y": {"Vzz_1e21_V_per_m2": 1.58, "asymmetry": 0.8}, "Pt": {"Vzz_1e21_V_per_m2": 46.4, "asymmetry": 0.12, "Vzz_axis": "along a"}, "Si1": {"Vzz_1e21_V_per_m2": 2.4, "asymmetry": 0.49}, "Si2": {"Vzz_1e21_V_per_m2": -2.58, "asymmetry": 0.06}, "Si3": {"Vzz_1e21_V_per_m2": 1.61, "asymmetry": 0.86}}}, "structure": {"cell": {"a": 3.906, "b": 4.197, "c": 14.406}, "sites": [["Ca", "2a", 0, 0, 0], ["Y", "2b", 0, 0.5, 0.2542], ["Pt", "2a", 0, 0, 0.5865], ["Si", "2a", 0, 0, 0.4222], ["Si", "2b", 0, 0.5, 0.6678], ["Si", "2b", 0, 0.5, 0.8296]], "relaxed_in": "r²SCAN", "starting_structure": "a calculated one, made by putting other elements into a structure from the Materials Project or the Crystallography Open Database and relaxing it with the learned potential PET-OMat"}, "ground_state": {"method": "r²SCAN", "program": "dft", "energy_above_hull_meV_per_atom": 80, "magnetic_order": "none"}, "notes_on_the_results": {"notes": ["By Löwdin's projections in the DFT code, Pt's d orbitals hold 9.07 electrons, and dxy + dx²−y² − (dxz + dyz)/2 − dz² is −0.15, with z along the axis of Vzz. These counts move charge from anions to cations, so they compare only between sites with like neighbours, and to about 0.03 electron. A positive imbalance makes Vzz more positive, but uneven p orbitals, which aren't counted, often outweigh it.", "The gradient at Pt is what is left of large parts that cancel.", "At Ca, Y, Si1, Si2 and Si3, a coarser mesh of k-points may change the gradient by up to a quarter, or by 0.04 × 10²¹ V/m² where it is small.", "Where the asymmetry is near 1, Vzz's sign and axis say little."]}, "run_times": {"this_property": ["r²SCAN single point with electric field gradients (6 atoms, 3,456 k-points): 3.1 min on 4 vCPUs (Intel Xeon).", "r²SCAN single point with electric field gradients on a coarser k-mesh as a check (6 atoms, 1,728 k-points): 30 s on 4 vCPUs (Intel Xeon).", "r²SCAN single point (6 atoms, 800 k-points): 25 s on 4 vCPUs (AMD EPYC).", "Together these used 16 vCPU-minutes."]}}